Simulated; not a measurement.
{"formula": "FeBrCl", "space_group": "Cmc2_1", "property": "effective masses", "method": {"name": "r²SCAN+U+rVV10 without spin–orbit coupling or phonons, as the bare bands' conductivity masses, averaged over each edge's carriers at 300 K", "program": "The DFT code and BoltzTraP2 26.3.1"}, "notes": ["The layers lie in the ab plane.", "A carrier's mass is the harmonic mean over directions.", "The distance to the next band is the least at one k-point, among the states within 0.1 eV of the edge.", "The moments are held in their order, which a real crystal may have lost at 300 K. Another order, even of nearly the same energy, can halve or double a heavy mass.", "Values are capped at 50 mₑ. A heavier mass is only rough, and the interpolation's noise can make it far too light.", "These masses can depend strongly on the U, and with the same U two codes differed by a quarter in one of our tests. Real carriers in such a crystal may hop as small polarons, which are left out.", "Coordinates of k are in the reciprocal axes of the conventional cell.", "The remaining notes are on the crystal's structure and ground state.", "In our tests on five chlorides and bromides, the gap in r²SCAN with a U was up to 1.5 eV too narrow.", "r²SCAN+U+rVV10 can choose the wrong magnetic order, or give one to a crystal that really has none.", "With a U, an order of the d orbitals can distort a crystal far more than it really does."], "caution": "Some of these results are doubtful; see the notes after them.", "structure": {"cell": {"a": 3.64, "b": 6.449, "c": 12.042}, "sites": [["Fe", "4a", 0, 0.1639, 0], ["Br", "4a", 0, 0.1695, 0.3726], ["Cl", "4a", 0, 0.4993, 0.111]], "relaxed_in": "r²SCAN+U+rVV10 (U = 2.5 eV on Fe)", "starting_structure": "a calculated one, made by putting other elements into a structure from the Materials Project or the Crystallography Open Database and relaxing it with the learned potential PET-OMat"}, "values": {"electron_mass_mₑ": 2.1, "electron_masses_by_direction_mₑ": {"along a": 0.8, "along b": 6.6, "along c": "over 50"}, "electron_mass_within_layers_mₑ": 1.4, "electron_density_of_states_mass_mₑ": 3.7, "effective_density_of_conduction_states_at_300_K_per_cm3": 1.8e+20, "conduction_bottom_at": "zone-boundary point k = (0, 1, 0)", "distance_to_the_next_conduction_band_of_its_spin_eV": 0.88, "hole_mass_mₑ": 5.1, "hole_masses_by_direction_mₑ": {"along b": 2.3, "along a": 6.8, "along c": "over 50"}, "hole_mass_within_layers_mₑ": 3.4, "hole_density_of_states_mass_mₑ": 9.7, "effective_density_of_valence_states_at_300_K_per_cm3": 7.6e+20, "valence_top_at": "near k = (0.43, 0, 0.07)", "distance_to_the_next_valence_band_of_its_spin_eV": 0.02}, "ground_state": {"method": "r²SCAN+U+rVV10", "program": "dft", "energy_above_hull_meV_per_atom": 10, "magnetic_order": "antiferromagnetic"}, "notes_on_the_results": {"notes": ["Electrons, whose edge lies at the zone-boundary point k = (0, 1, 0): 0.80 mₑ along a, 6.62 along b and 880 along c, with a harmonic mean of 2.14. Within the layers the mass runs from 0.80 mₑ along a to 6.62 along b, with a harmonic mean of 1.43. Their density-of-states mass, with all bands and valleys, is 3.71 mₑ. At the edge's own wavevector, the next band of its spin lies 1.02 eV higher. Among the states within 0.1 eV of the edge, that vertical distance falls to about 0.88 eV.", "Holes, whose edge lies at a point near k = (0.43, 0, 0.07): 2.28 mₑ along b, 6.83 along a and 120 along c, with a harmonic mean of 5.05. Within the layers the mass runs from 2.28 mₑ along b to 6.83 along a, with a harmonic mean of 3.42. Their density-of-states mass, with all bands and valleys, is 9.71 mₑ. At the edge's own wavevector, the next band of its spin lies 0.67 eV lower. Among the states within 0.1 eV of the edge, that vertical distance falls to about 0.02 eV.", "The remaining notes are on the crystal's structure and ground state.", "The crystal's relaxation began in space group P6_3mc with 6 atoms in the primitive cell, and didn't keep that symmetry."], "on_the_method": {"known_error": "We have no test on magnets or on bands as narrow as its holes', whose masses depend strongly on the functional and the U, and whose real carriers often hop as small polarons."}}, "run_times": {"this_property": ["r²SCAN+U+rVV10 single point with band energies, 6 runs (6 atoms, 300 k-points, spin-polarised): from 10 s (bands at 121 k-points) to 32 s (bands at 256 k-points) on 16 vCPUs, summing to 1.8 min.", "BoltzTraP2, band interpolation and Boltzmann transport (6 atoms, 8 bands, 626 irreducible k-points): 14 s on 4 vCPUs (Intel Xeon).", "Together these used 29 vCPU-minutes."]}}